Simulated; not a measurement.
{"formula": "CaSnS3", "space_group": "P2_1/c", "property": "Bader charges", "method": {"name": "r²SCAN+rVV10, with Bader's analysis of the density", "program": "our DFT code", "known_error": "In our tests on over 100 crystals, our DFT code's and VASP's mean charges of an element differed by 0.01 e in the median, and by about 0.3 e at most, in perchlorates, where our DFT code's match a calculation with all the electrons."}, "notes": ["Sites are numbered by element in the order of the structure's list, and are given only where an element's atoms differ by 0.05 e or more.", "A Bader charge is not an oxidation state: in a salt it's usually smaller, and in an alloy it also counts how the atoms share the space.", "Our own script averages the atoms' charges, and gives any maximum of the density on a bond between two like atoms of a non-metal or metalloid to those atoms.", "The values leave out spin–orbit coupling.", "The remaining notes are on the crystal's structure and ground state.", "The gap in r²SCAN+rVV10 is typically 20 to 30% too narrow, by our tests."], "caution": "The crystal's structure or ground state is in some doubt; see the notes after the results.", "values": {"mean_charges_e": {"Ca": 1.53, "Sn": 1.58, "S": -1.04}, "charges_of_unlike_sites_e": {"S1": -1.18, "S2": -1.05, "S3": -0.88}, "mean_basin_volumes_Å3": {"Ca": 13.8, "Sn": 18.3, "S": 32.5}}, "structure": {"cell": {"a": 10.145, "b": 7.551, "c": 7.131, "beta": 108.28}, "sites": [["Ca", "4e", 0.1549, 0.1132, 0.4146], ["Sn", "4e", 0.2683, 0.6494, 0.468], ["S", "4e", 0.0399, 0.7316, 0.9078], ["S", "4e", 0.3113, 0.1141, 0.823], ["S", "4e", 0.3701, 0.6079, 0.8268]], "relaxed_in": "r²SCAN+rVV10", "starting_structure": "a calculated one from the Alexandria database"}, "ground_state": {"method": "r²SCAN+rVV10", "program": "our DFT code", "energy_above_hull_meV_per_atom": 110, "magnetic_order": "none"}, "notes_on_the_results": {"notes": ["The remaining notes are on the crystal's structure and ground state.", "Another structure of this formula, one from the Materials Project in space group Pnma, lies 61 meV per atom below the crystal."]}, "run_times": {"this_property": ["Our DFT code, r²SCAN+rVV10 single point with Bader charges (20 atoms, 72 k-points): 18 s on 16 vCPUs (Intel Xeon)."]}}